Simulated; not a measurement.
{"formula": "NaCe2TaO6", "space_group": "P2_1/c", "property": "magnetic ground state among collinear orders", "method": {"name": "r²SCAN+U (U = 1 eV on Ce)", "program": "dft", "known_error": "On oxides and halides of Ce and uranium we have tested it on only two measured magnets, which are too few to give its error."}, "notes": ["The moments are spins alone, and a site's is that within a sphere whose radius is about 0.4 of its atom's shortest bond.", "The values with spin–orbit coupling rest on a further run, with no atom moved and the spins started along c. All the others leave it out. A small change in Ce's spin doesn't show that the coupling matters little.", "The electrons with a U may settle in several states, and this is the lowest that a search found in this cell. The moment on Ce is the spin alone, without the orbital moment, which opposes the spin and is usually larger.", "In our tests on UO₂, CeO₂ and CeF₃, the gap in r²SCAN+U was about 1 to 3 eV too narrow (against the measured gaps in Chen and Kaltsoyannis, J. Phys. Chem. C 126, 11426, 2022; Lukens et al., Chemical Science, 2023; and Itoh et al., Journal of Luminescence, 2009)."], "caution": "Some of these results are doubtful; see the notes after them.", "structure": {"cell": {"a": 5.651, "b": 5.957, "c": 9.83, "beta": 124.1}, "sites": [["Na", "2a", 0, 0, 0], ["Ce", "4e", 0.2277, 0.0572, 0.7443], ["Ta", "2d", 0.5, 0, 0.5], ["O", "4e", 0.1591, 0.1732, 0.448], ["O", "4e", 0.2614, 0.7213, 0.427], ["O", "4e", 0.3947, 0.0568, 0.2727]], "relaxed_in": "r²SCAN+U (U = 1 eV on Ce)", "starting_structure": "a calculated one from the Open Quantum Materials Database"}, "values": {"magnetic_order": "ferromagnetic", "kind_of_order_is_decided_in_this_method": false, "net_moment_μB_per_formula_unit": 2.0, "magnetisation_T": 0.17, "site_moments_μB": {"Ce": 0.94}, "with_spin_orbit": {"sizes_of_spin_moments_μB": {"Ce": 0.93}, "net_spin_moment_μB_per_formula_unit": 1.98}, "without_it_on_the_same_k_points": {"sizes_of_spin_moments_μB": {"Ce": 0.94}, "net_spin_moment_μB_per_formula_unit": 2.0}, "list_of_orders": [{"order": "spins opposed in none of the Ce–Ce pairs at 3.98 Å, all at 4.04 Å, all at 5.43 Å and all at 5.50 Å", "energy_meV_per_magnetic_atom": -1.1}, {"order": "spins opposed in half of the Ce–Ce pairs at 3.98 Å, half at 4.04 Å, half at 5.43 Å and half at 5.50 Å", "energy_meV_per_magnetic_atom": -0.8}, {"order": "spins opposed in half of the Ce–Ce pairs at 3.98 Å, all at 4.04 Å, half at 5.43 Å and half at 5.50 Å", "energy_meV_per_magnetic_atom": -0.7}, {"order": "spins opposed in all of the Ce–Ce pairs at 3.98 Å, none at 4.04 Å, all at 5.43 Å and all at 5.50 Å", "energy_meV_per_magnetic_atom": -0.5}, {"order": "parallel spins", "energy_meV_per_magnetic_atom": 0}]}, "ground_state": {"method": "r²SCAN+U", "program": "dft", "energy_above_hull_meV_per_atom": 13}, "notes_on_the_results": {"notes": ["By their coarse meshes of k-points, the list's energies can be several meV off.", "The magnetic order is undecided, since the lowest states are too close to rank with confidence. One of them has opposed spins and no net moment, and the values are for another. The pairs that O bridges at over 140° are Ce–O–Ce at 5.43 Å (155°) and 5.50 Å (150°).", "This is the lowest state found from 14 collinear starts. The list's distances and energies, per Ce, are from rougher runs with fewer k-points, on the structure relaxed from parallel spins. With the full k-points, and relaxed only where that promised a gain, the best other state lies 0.1 meV per Ce higher. The gap depends on the order: in r²SCAN+U and on the same k-points, another state, with opposed spins and no net moment, has a gap that is 0.14 eV wider. The list leaves out further states, from −0.3 up."]}}